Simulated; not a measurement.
{"formula": "FeBON", "space_group": "P4/nmm", "property": "magnetic ground state among collinear orders", "method": {"name": "r²SCAN", "program": "dft", "known_error": "On metals of V to Ni other than oxides and halides in our tests, it told rightly whether a magnet has a net moment or is an antiferromagnet in 82 of 96, made strong magnets' net moments 14% too large on average, and gave moments to 13 of 22 that have no magnetic order. Its competing phases and elements may have used one too. Put on one zero, their energies agreed within 0.13 meV per atom in nine of ten, but about one magnetic run in fifty ended in another state."}, "notes": ["The moments are spins alone, and a site's is that within a sphere whose radius is about 0.4 of its atom's shortest bond.", "r²SCAN can give a metal moments that are too large, or that the real one lacks, and can choose the wrong order."], "caution": "Some of these results are doubtful; see the notes after them.", "structure": {"origin_choice": 2, "cell": {"a": 3.235, "c": 6.351}, "sites": [["Fe", "2a", 0.75, 0.25, 0], ["B", "2c", 0.25, 0.25, 0.4012], ["O", "2b", 0.75, 0.25, 0.5], ["N", "2c", 0.25, 0.25, 0.1709]], "relaxed_in": "r²SCAN", "starting_structure": "a calculated one from the Open Quantum Materials Database"}, "values": {"magnetic_order": "antiferromagnetic", "kind_of_order_is_decided_in_this_method": true, "net_moment_μB_per_formula_unit": 0.0, "site_moments_μB": {"Fe": [1.96, -1.96]}, "list_of_orders": [{"order": "spins opposed in 3/4 of the Fe–Fe pairs at 2.24 Å and all at 6.56 Å", "energy_meV_per_magnetic_atom": -129}, {"order": "spins opposed in half of the Fe–Fe pairs at 2.24 Å and none at 6.56 Å", "energy_meV_per_magnetic_atom": -111}, {"order": "spins opposed in half of the Fe–Fe pairs at 2.24 Å and all at 6.56 Å", "energy_meV_per_magnetic_atom": -110}, {"order": "spins opposed in half of the Fe–Fe pairs at 2.24 Å and half at 6.56 Å", "energy_meV_per_magnetic_atom": -110}, {"order": "the ground state's order (spins opposed in all of the Fe–Fe pairs at 2.24 Å and none at 6.56 Å)", "energy_meV_per_magnetic_atom": -104}, {"order": "parallel spins", "energy_meV_per_magnetic_atom": 0}]}, "ground_state": {"method": "r²SCAN", "program": "dft", "energy_above_hull_meV_per_atom": 812}, "notes_on_the_results": {"notes": ["By their coarse meshes of k-points, the list's energies can be several meV off.", "Spins are opposed in all of the Fe–Fe pairs at 2.29 Å and in none at 3.23 Å. The spins form alternating (100) layers, 1.6 Å apart.", "This is the lowest state found from 18 collinear starts. The list's distances and energies, per Fe, are from rougher runs with fewer k-points, on the structure relaxed from parallel spins. With the two compared states relaxed and with the full k-points, this state lies 194 meV per Fe below parallel spins. The order that is lowest in the list ends 2.5 meV per Fe above this one. The list leaves out further states, from −104 up.", "By our own fit to the orders' energies, the couplings compete. So a non-collinear order, which this search leaves out, may be lower."]}}